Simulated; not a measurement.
{"formula": "Li(O2)4", "space_group": "R-3m", "property": "surface energy and work function", "of": {"face": "(2 1 -3 1)", "terminations": ["half a plane of O, with half a plane of O at 0.19 Å and 2 O at 0.92 Å beneath it as cut", "half a plane of O, with half a plane of O at 0.22 Å and 2 O at 0.93 Å beneath it as cut"]}, "method": {"name": "r²SCAN+rVV10 on a slab", "program": "dft", "known_error": "In our r²SCAN tests on four faces of Fe and Ni, work functions were 0.25 to 1.0 eV too low, and Fe's mean surface energy matched measurement; other magnets' are untested."}, "notes": ["The surface stress is rough: in our test on one face of a metal, it went from 0.8 to 1.9 N/m with the mesh and the thickness.", "The moments are sizes, for each element's outermost atoms, however deep those lie. Each is within a sphere whose radius is about 0.4 of its atom's shortest bond, so a change in that bond at the face changes the value by that alone.", "The cut isn't flat, but goes round some atoms.", "The cut breaks 5.3 Li–O (2.07 Å) bonds per nm², for the two new faces together.", "The slab's two sides differ, so its energy and stress are their means, and any pair of numbers is in the order of the terminations.", "The slab is bare and stoichiometric. A learned potential (PET-OMat) chose its cut and starting positions, from which r²SCAN+rVV10 relaxed it, with its middle held. A reconstruction may have been missed, and no other thickness was tried.", "The remaining notes are on the crystal's structure and ground state.", "r²SCAN+rVV10 can give a metal moments that are too large, or that the real one lacks, and can choose the wrong order."], "caution": "Some of these results are doubtful; see the notes after them.", "values": {"mean_surface_energy_J_per_m2": 0.26, "work_function_eV": [4.82, 4.86], "mean_tensile_surface_stress_averaged_over_directions_N_per_m": 0.0, "outer_atoms_move_out_from_slab_middle_A": [{"O": -0.01}, {"O": -0.03}], "moment_within_spheres_of_topmost_atoms_μB": [{"O": 0.55}, {"O": 0.51}], "their_moment_within_spheres_in_the_crystal_μB": [{"O": 0.53}, {"O": 0.49}]}, "structure": {"cell": {"a": 5.662, "c": 11.28}, "sites": [["Li", "3a", 0, 0, 0], ["O", "6c", 0, 0, 0.4467], ["O", "18h", 0.1653, 0.8347, 0.7784]], "relaxed_in": "r²SCAN+rVV10", "starting_structure": "a calculated one from the Materials Project", "slab": {"atoms": 54, "thickness_A": 11.0, "surface_cell": {"a": 4.98, "b": 11.46, "gamma": 91.6}}}, "ground_state": {"method": "r²SCAN+rVV10", "program": "dft", "energy_above_hull_meV_per_atom": 43, "magnetic_order": "ferrimagnetic", "kind_of_order_is_decided_in_this_method": false}, "notes_on_the_results": {"notes": ["Those differ slightly, which adds to the error of any difference between the runs, and can by itself fail a check.", "The final run leaves forces of up to 0.52 eV/Å, so the slab isn't fully relaxed.", "The slab was started in the crystal's magnetic order, and no other was tried, but the spins of some O atoms near a face turned over.", "The atoms of so soft a crystal can stay where the learned potential left them, with forces under the limit, so the outer atoms' moves are unsure.", "Another cut of this face gives 0.29 J/m², as the mean of its two sides.", "The remaining notes are on the crystal's structure and ground state.", "The crystal's relaxation began in space group P1 with 9 atoms in the primitive cell, and ended within 0.03 Å of the higher symmetry of space group R-3m.", "The crystal's strongest bonds, judged by their lengths, formed chains before its relaxation, and now form a three-dimensional network.", "Learned potentials relaxed some other structures of this formula and put them higher, and DFT didn't calculate them, so one may still be lower.", "The magnetic order is undecided, since the lowest states are too close to rank with confidence.", "The crystal's O₂ or O₃ groups have unpaired electrons, which r²SCAN+rVV10 spreads into a band. The superoxides of K, Rb and Cs are really insulators (Kováčik et al., 2012, arXiv:1206.1423), and this crystal may well be one too."]}, "run_times": {"this_property": ["The learned potential PET-OMat, first guess at the structure, which DFT may not use (9 atoms): 12 s on 4 vCPUs (AMD EPYC).", "The learned potential PET-OMat, screening and relaxations of candidate slabs, 3 runs (at most 96 atoms): from 3.3 min (1 face) to 11 min (12 faces) on 16 vCPUs (AMD EPYC), summing to 18 min.", "r²SCAN+rVV10 relaxation in a fixed cell, 3 runs (spin-polarised, cell with vacuum): from 3.3 min (27 atoms, 56 k-points, 20 steps) to 9.1 min (54 atoms, 32 k-points, 14 steps) on 16 vCPUs (AMD EPYC), summing to 19 min.", "r²SCAN+rVV10 single point, 7 runs (spin-polarised): from 56 s (9 atoms, 1,980 k-points) to 6.7 min (54 atoms, 55 k-points, cell with vacuum) on 16 vCPUs (AMD EPYC), summing to 19 min.", "r²SCAN+rVV10 relaxation in a fixed cell, with its SCF unconverged (54 atoms, 32 k-points, spin-polarised, cell with vacuum, 1 step): 27 min on 16 vCPUs (AMD EPYC).", "r²SCAN+rVV10 relaxation in a fixed cell (54 atoms, 32 k-points, spin-polarised, cell with vacuum, 25 steps): 3.5 h on 32 vCPUs (AMD EPYC).", "Together these used 134 vCPU-hours.", "These runs were for 4 cuts of its faces together."]}}